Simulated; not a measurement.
{"formula": "C6H6N4O4", "space_group": "Cc", "property": "orbital make-up of the electronic states", "method": {"name": "r²SCAN+rVV10, with Löwdin's projections of the states", "program": "our DFT code", "known_error": "In our tests on 61 crystals, our DFT code and VASP agreed within 0.05 eV on a centre and 1 point on a share nine times in ten, but another choice of orbitals often changes a share by 10 to 60% of itself, and typically moves a centre by 0.1 eV, or by 0.3 for an early metal's d and 0.7 for a metal's p."}, "notes": ["Our DFT code projects the states on free atoms' orbitals, made orthogonal by Löwdin's method, and our own script averages over energy, so counts and shares are approximate.", "A shell's centre is the mean energy of the middle 80% of its filled states, over all its element's atoms, and its marks are the means around their 10% and 90% points. Its count includes its share of the bonds, so a formally empty shell has one too.", "Energies are from the valence-band top, and states are counted down to −12 eV. A shell may have gaps between its marks, so its centre is a mean and needn't be a level. Weight in a distant band can pull a mark far out, and the centre too.", "The shares of the highest filled and the lowest empty state are means over any states that are degenerate with them. Those within 0.3 eV can differ, since a flatter band nearby can outweigh that state.", "The rest of the states lies in shells that aren't named, such as most elements' outer s, or in no orbital, as between the atoms."], "caution": "Some of these results are doubtful; see the notes after them.", "structure": {"cell": {"a": 12.469, "b": 9.118, "c": 7.345, "beta": 122.05}, "sites": [["C", "4a", 0, 0.0315, 0], ["C", "4a", 0.0487, 0.3325, 0.0835], ["C", "4a", 0.1083, 0.0844, 0.1962], ["C", "4a", 0.1297, 0.2332, 0.2366], ["C", "4a", 0.4205, 0.3606, 0.3462], ["C", "4a", 0.4447, 0.2143, 0.3846], ["H", "4a", 0.032, 0.1866, 0.5668], ["H", "4a", 0.2106, 0.2707, 0.3866], ["H", "4a", 0.287, 0.37, 0.7708], ["H", "4a", 0.3406, 0.3979, 0.1945], ["H", "4a", 0.371, 0.2306, 0.7712], ["H", "4a", 0.3854, 0.1341, 0.2636], ["O", "4a", 0.0053, 0.4252, 0.4898], ["O", "4a", 0.1648, 0.4778, 0.8079], ["O", "4a", 0.1857, 0.1461, 0.827], ["O", "4a", 0.2824, 0.0409, 0.5318], ["N", "4a", 0.074, 0.4846, 0.1296], ["N", "4a", 0.1969, 0.0116, 0.8599], ["N", "4a", 0.3663, 0.3417, 0.7699], ["N", "4a", 0.4724, 0.39, 0.96]], "relaxed_in": "r²SCAN+rVV10", "starting_structure": "a measured one from the Crystallography Open Database"}, "values": {"filled_shells": {"C 2p": {"electrons_per_atom": 2.6, "centre_eV": -5.53, "lower_mark_eV": -9.9, "upper_mark_eV": -1.8}, "H 1s": {"electrons_per_atom": 0.5, "centre_eV": -6.93, "lower_mark_eV": -10.3, "upper_mark_eV": -4.2}, "O 2p": {"electrons_per_atom": 4.4, "centre_eV": -4.11, "lower_mark_eV": -9.0, "upper_mark_eV": -1.9}, "N 2p": {"electrons_per_atom": 2.7, "centre_eV": -6.91, "lower_mark_eV": -9.6, "upper_mark_eV": -1.2}}, "shares_within_0.3_eV_of_the_valence_band_top_percent": {"N 2p": 51, "C 2p": 29, "O 2p": 14, "H 1s": 2, "the rest": 4}, "shares_within_0.3_eV_of_the_conduction_band_bottom_percent": {"O 2p": 44, "N 2p": 30, "C 2p": 23, "the rest": 3}, "shares_of_the_highest_filled_state_percent": {"N 2p": 53, "C 2p": 27, "O 2p": 15, "H 1s": 1, "the rest": 4}, "shares_of_the_lowest_empty_state_percent": {"O 2p": 45, "N 2p": 29, "C 2p": 22, "H 1s": 1, "the rest": 3}}, "ground_state": {"method": "r²SCAN+rVV10", "program": "our DFT code", "energy_above_hull_meV_per_atom": 525, "magnetic_order": "none"}, "notes_on_the_results": {"notes": ["What a shell has below the lowest energy that is counted, as in the 2s bands of N, O and F, is left out, so its count can be short. That limit may run through a band here, so the marks and centres of H 1s may depend on it.", "The remaining notes are on the crystal's structure and ground state.", "Its volume ends 5% smaller than in the measured structure from which it began. The calculation leaves out thermal and zero-point expansion.", "Another structure of this formula, a measured one (COD 2218124) in space group P-1, made of separate C₆H₆O₄N₄ molecules whose atoms are bonded differently, lies 81 meV per atom below the crystal.", "In our tests on crystals of molecules, so narrow a gap in r²SCAN+rVV10 was typically 25 to 40% narrower than HSE06's, which may itself be too narrow."]}, "run_times": {"this_property": ["Our DFT code, r²SCAN+rVV10 single point with density of states (40 atoms, 4×4×4 k-mesh, 576-point k-mesh for the density of states): 2.2 min on 16 vCPUs (Intel Xeon)."]}}